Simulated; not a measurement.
{"formula": "Cd2SbP2I", "space_group": "C2/c", "property": "orbital make-up of the electronic states", "method": {"name": "r²SCAN+rVV10, with Löwdin's projections of the states", "program": "our DFT code", "known_error": "In our tests on 61 crystals, our DFT code and VASP agreed within 0.05 eV on a centre and 1 point on a share nine times in ten, but another choice of orbitals often changes a share by 10 to 60% of itself, and typically moves a centre by 0.1 eV, or by 0.3 for an early metal's d and 0.7 for a metal's p."}, "notes": ["Our DFT code projects the states on free atoms' orbitals, made orthogonal by Löwdin's method, and our own script averages over energy, so counts and shares are approximate.", "A shell's centre is the mean energy of the middle 80% of its filled states, over all its element's atoms, and its marks are the means around their 10% and 90% points. Its count includes its share of the bonds, so a formally empty shell has one too.", "In our tests against measurement (in arXiv:1505.05245 and arXiv:2007.11150), r²SCAN put the d states of Zn and Cd 1.6 to 3.2 eV too high.", "Energies are from the valence-band top, and states are counted down to −17 eV. A shell may have gaps between its marks, so its centre is a mean and needn't be a level. Weight in a distant band can pull a mark far out, and the centre too.", "The shares of the highest filled and the lowest empty state are means over any states that are degenerate with them. Those within 0.3 eV can differ, since a flatter band nearby can outweigh that state.", "These states are calculated without spin–orbit coupling, which would split I 5p and Sb 5p.", "The remaining notes are on the crystal's structure and ground state.", "The gap in r²SCAN+rVV10 is typically 20 to 30% too narrow, by our tests."], "caution": "Some of these results are doubtful; see the notes after them.", "structure": {"cell": {"a": 8.691, "b": 9.681, "c": 7.816, "beta": 99.12}, "sites": [["Cd", "8f", 0.2274, 0.1338, 0.2853], ["Sb", "4e", 0, 0.7793, 0.25], ["P", "8f", 0.1102, 0.0432, 0.974], ["I", "4e", 0, 0.3696, 0.25]], "relaxed_in": "r²SCAN+rVV10", "starting_structure": "a calculated one, made by putting other elements into a structure from the Materials Project or the Crystallography Open Database and relaxing it with the learned potential PET-OMat"}, "values": {"filled_shells": {"Cd 4d": {"electrons_per_atom": 10.0, "centre_eV": -8.38, "lower_mark_eV": -8.8, "upper_mark_eV": -8.0}, "Sb 5s": {"electrons_per_atom": 1.7, "centre_eV": -8.91, "lower_mark_eV": -12.0, "upper_mark_eV": -4.2}, "Sb 5p": {"electrons_per_atom": 3.5, "centre_eV": null, "lower_mark_eV": null, "upper_mark_eV": -0.6}, "P 3p": {"electrons_per_atom": 3.8, "centre_eV": null, "lower_mark_eV": null, "upper_mark_eV": -0.6}, "I 5p": {"electrons_per_atom": 5.6, "centre_eV": -2.26, "lower_mark_eV": -4.1, "upper_mark_eV": -1.0}}, "shares_within_0.3_eV_of_the_valence_band_top_percent": {"P 3p": 67, "Sb 5p": 11, "I 5p": 8, "Cd 4d": 2, "the rest": 11}, "shares_within_0.3_eV_of_the_conduction_band_bottom_percent": {"P 3p": 22, "Sb 5p": 11, "Sb 5s": 8, "I 5p": 3, "the rest": 55}, "shares_of_the_highest_filled_state_percent": {"P 3p": 74, "Sb 5p": 8, "I 5p": 5, "Cd 4d": 3, "the rest": 9}, "shares_of_the_lowest_empty_state_percent": {"P 3p": 27, "Sb 5s": 10, "Sb 5p": 4, "I 5p": 4, "Cd 4d": 1, "the rest": 55}}, "ground_state": {"method": "r²SCAN+rVV10", "program": "our DFT code", "energy_above_hull_meV_per_atom": 14, "magnetic_order": "none"}, "notes_on_the_results": {"notes": ["Part of Sb 5p lies far down, among the s bands, which pull its lower mark down to −7.4 eV, and can pull its centre too, which comes out at −2.64 eV, so neither is given as a value.", "Part of P 3p lies far down, among the s bands, which pull its lower mark down to −7.8 eV, and can pull its centre too, which comes out at −3.03 eV, so neither is given as a value.", "The rest of the states lies in shells that aren't named, such as most elements' outer s, or in no orbital, as between the atoms. At the conduction-band bottom it is so large that the named shells are a poor description. Most metals' empty p shells aren't projected on, so their neighbours' counts and shares take in part of that weight."]}, "run_times": {"this_property": ["Our DFT code, r²SCAN+rVV10 single point with density of states (12 atoms, 4×4×4 k-mesh, 567-point k-mesh for the density of states): 52 s on 16 vCPUs (Intel Xeon)."]}}